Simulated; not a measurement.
{"series": "Mo(cyclo[CCHCHCHCH])*, on the clean faces of conductors", "what_changes": "the face", "about": "These values are gathered from the members' own records, and the series may have further members that aren't given here. A pair of members is compared in the methods that have both. The methods disagree on it if two put it in opposite orders, each by more than any stated margin, and it's otherwise too close to tell if one is within that margin. Signs are counted likewise. A percentage is null where the mean size is within the margin. Agreement between methods doesn't show that they're right.", "quantities": [{"quantity": "the energy of Mo(solid) + 5 CH4(g) → Mo(cyclo[CCHCHCHCH])* + 8 H2(g), in eV", "methods_and_checks": ["Plane-wave PAW DFT. rev-vdW-DF2 made the structures and vibrations, from starts that learned potentials proposed, and r²SCAN+rVV10, optB88-vdW and RPBE are single points on those structures. optB88-vdW is close kin to rev-vdW-DF2, so their agreement shows little, and RPBE has no dispersion, so it binds large fragments too weakly. A star marks what is adsorbed. Each fragment is alone in its cell on a clean face, where a film that grows is crowded and rough. Energies are electronic, with no zero-point energy unless they say so. Against 9 binding energies of H, O and small molecules on Ru, Rh and Ir, derived from measurements, the mean absolute error was 0.33 eV (29% of the mean size) in rev-vdW-DF2, 0.49 (43%) in r²SCAN+rVV10, 0.33 (29%) in optB88-vdW and 0.29 (25%) in RPBE. In rev-vdW-DF2, all of them were too strong. RPBE's error is mostly that of NH₃ and two alkanes, which it binds too weakly or not at all. In rev-vdW-DF2, 7 differences between them of over 0.2 eV (0.61 on average) were 25% off, and 100% had the right sign. So rev-vdW-DF2 missed our pass mark (0.2 eV and 25%, with differences under 50% off and 85% right in sign). Trends between faces are barely tested. No measured case had a halogen, a precursor or a large ligand, or was on Mo or a compound. In all 26 whole reactions that were checked against tabulated enthalpies (of metal halides, carbonyls and RuO₄), all four methods put the way from the gaseous precursor to the film too far uphill, by a mean 1.6 to 1.9 eV a molecule (47% to 57% of the mean size). Their spread doesn't show this error, and how it's shared among the steps is unknown."], "members": [{"member": "Mo(110)", "note": "It has a ring that lies on the slab, and holds its Mo by only one carbon, so it's well on the way to splitting.", "rev-vdW-DF2": 5.07, "r²SCAN+rVV10": 5.72, "optB88-vdW": 5.11, "RPBE": 6.75}, {"member": "Mo(111)", "rev-vdW-DF2": 4.13, "r²SCAN+rVV10": 4.67, "optB88-vdW": 4.2, "RPBE": 5.77}, {"member": "Mo(321)", "rev-vdW-DF2": 4.02, "r²SCAN+rVV10": 4.59, "optB88-vdW": 4.2, "RPBE": 5.96}, {"member": "Mo₃Si(110)", "rev-vdW-DF2": 4.87, "r²SCAN+rVV10": 5.55, "optB88-vdW": 4.9, "RPBE": 6.22}, {"member": "Mo₅Si₃(110)", "rev-vdW-DF2": 5.33, "r²SCAN+rVV10": 5.97, "optB88-vdW": 5.39, "RPBE": 6.79}, {"member": "hexagonal MoSi₂(10-11)", "rev-vdW-DF2": 4.71, "r²SCAN+rVV10": 5.17, "optB88-vdW": 4.78, "RPBE": 5.92}, {"member": "tetragonal MoSi₂(110)", "rev-vdW-DF2": 5.56, "r²SCAN+rVV10": 6.29, "optB88-vdW": 5.54, "RPBE": 6.89}, {"member": "tetragonal MoSi₂(112)", "rev-vdW-DF2": 4.01, "r²SCAN+rVV10": 4.54, "optB88-vdW": 4.07, "RPBE": 5.21}, {"member": "β-Mo₂N(001)", "rev-vdW-DF2": 5.57, "r²SCAN+rVV10": 6.23, "optB88-vdW": 5.55, "RPBE": 7.13}], "agreement": {"margin": 0.05, "all methods but RPBE": {"on_each_member's_sign": {"agree": 9, "disagree": 0}, "on_each_pair's_order": {"agree": 33, "disagree": 0, "too_close_to_tell": 3}}, "all methods": {"on_each_member's_sign": {"agree": 9, "disagree": 0}, "on_each_pair's_order": {"agree": 31, "disagree": 2, "too_close_to_tell": 3}}, "r²SCAN+rVV10 against rev-vdW-DF2": {"on_each_member's_sign": {"agree": 9, "disagree": 0}, "on_each_pair's_order": {"agree": 34, "disagree": 0, "too_close_to_tell": 2}, "mean_difference": 0.607, "mean_absolute_difference_as_percent_of_the_mean_size": 12.6, "mean_absolute_difference_in_changes_between_members_as_percent_of_their_mean_size": 13.6}, "optB88-vdW against rev-vdW-DF2": {"on_each_member's_sign": {"agree": 9, "disagree": 0}, "on_each_pair's_order": {"agree": 33, "disagree": 0, "too_close_to_tell": 3}, "mean_difference": 0.0522, "mean_absolute_difference_as_percent_of_the_mean_size": 1.3, "mean_absolute_difference_in_changes_between_members_as_percent_of_their_mean_size": 8.6}, "RPBE against rev-vdW-DF2": {"on_each_member's_sign": {"agree": 9, "disagree": 0}, "on_each_pair's_order": {"agree": 31, "disagree": 1, "too_close_to_tell": 4}, "mean_difference": 1.49, "mean_absolute_difference_as_percent_of_the_mean_size": 30.9, "mean_absolute_difference_in_changes_between_members_as_percent_of_their_mean_size": 38.2}}}]}